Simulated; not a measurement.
{"formula": "Cs2CuMoS4", "space_group": "Fddd", "property": "altermagnetism and spin splitting", "method": {"name": "r²SCAN+rVV10", "program": "dft", "known_error": "Its classing of a given order agreed with a second analysis for all 137 antiferromagnets in our tests, so it is as sure as the calculated order and structure."}, "notes": ["These values belong to the calculated collinear order, which may well not be the real one, and another order would have others.", "The remaining notes are on the crystal's structure and ground state.", "r²SCAN+rVV10 can choose the wrong magnetic order, or give one to a crystal that really has none."], "caution": "The crystal's structure or ground state is in some doubt; see the notes after the results.", "structure": {"origin_choice": 2, "cell": {"a": 5.512, "b": 14.066, "c": 24.296}, "sites": [["Cs", "16g", 0.125, 0.125, 0.4467], ["Cu", "8a", 0.125, 0.125, 0.125], ["Mo", "8b", 0.125, 0.125, 0.625], ["S", "32h", 0.1188, 0.2829, 0.9272]], "relaxed_in": "r²SCAN+rVV10", "starting_structure": "a calculated one, made by putting other elements into a structure from the Materials Project or the Crystallography Open Database and relaxing it with the learned potential PET-OMat"}, "values": {"is_altermagnet": false, "largest_spin_moment_within_a_sphere_μB": 0.55}, "ground_state": {"method": "r²SCAN+rVV10", "program": "dft", "energy_above_hull_meV_per_atom": 11, "magnetic_order": "antiferromagnetic"}, "notes_on_the_results": {"notes": ["In the calculated order, spins are opposed in all of the Mo–Mo pairs at 5.51 Å and in 3/4 at 7.15 Å. The real crystal's pattern can be another.", "It isn't an altermagnet, since a translation takes one spin's atoms to the other's, which makes the two spins' bands the same at every k-point. None of the orders that were searched is one.", "The remaining notes are on the crystal's structure and ground state.", "Calculated moments can open a gap as narrow as this crystal's in one that is really a metal, as r²SCAN's do in TaSe₂, though a real gap may also be wider."]}}